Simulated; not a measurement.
{"formula": "RbCaMnCl5", "space_group": "C2/c", "property": "effective masses", "method": {"name": "r²SCAN+U+rVV10 without spin–orbit coupling or phonons, as the bare bands' conductivity masses, averaged over each edge's carriers at 300 K", "program": "The DFT code and BoltzTraP2 26.3.1", "known_error": "We have no test on magnets, whose masses depend strongly on the functional and the U."}, "notes": ["A carrier's mass is the harmonic mean over directions.", "The distance to the next band is the least at one k-point, among the states within 0.1 eV of the edge.", "A density-of-states mass is that of one band with both spins which would hold as many carriers.", "The moments are held in their order, which a real crystal may have lost at 300 K. Another order, even of nearly the same energy, can halve or double a heavy mass.", "These masses can depend strongly on the U, and with the same U two codes differed by a quarter in one of our tests. Real carriers in such a crystal may hop as small polarons, which are left out.", "The remaining notes are on the crystal's structure and ground state.", "In our tests on five chlorides and bromides, the gap in r²SCAN with a U was up to 1.5 eV too narrow.", "r²SCAN+U+rVV10 can choose the wrong magnetic order, or give one to a crystal that really has none."], "caution": "The crystal's structure or ground state is in some doubt; see the notes after the results.", "structure": {"cell": {"a": 8.853, "b": 12.116, "c": 9.656, "beta": 111.88}, "sites": [["Rb", "4e", 0, 0.3462, 0.25], ["Ca", "4a", 0, 0, 0], ["Mn", "4e", 0, 0.684, 0.25], ["Cl", "4e", 0, 0.0844, 0.25], ["Cl", "8f", 0.116, 0.2062, 0.6126], ["Cl", "8f", 0.1817, 0.4305, 0.9409]], "relaxed_in": "r²SCAN+U+rVV10 (U = 1.7 eV on Mn)", "starting_structure": "a calculated one from the Alexandria database"}, "values": {"electron_mass_mₑ": 0.87, "electron_masses_by_direction_mₑ": {"along b": 0.83, "at 18° from the normal to the bc plane": 0.84, "at 18° from c": 0.94}, "electron_density_of_states_mass_mₑ": 0.45, "effective_density_of_conduction_states_at_300_K_per_cm3": 7.6e+18, "conduction_bottom_at": "Γ", "distance_to_the_next_conduction_band_of_its_spin_eV": 1.07, "distance_to_the_conduction_bottom_of_the_other_spin_eV": 0.11, "hole_mass_mₑ": 2.7, "hole_masses_by_direction_mₑ": {"at 7° from a": 1.6, "along b": 4.0, "at 7° from the normal to the ab plane": 4.0}, "hole_density_of_states_mass_mₑ": 1.6, "effective_density_of_valence_states_at_300_K_per_cm3": 4.9e+19, "valence_top_at": "Γ", "distance_to_the_next_valence_band_of_its_spin_eV": 0.07, "distance_to_the_valence_top_of_the_other_spin_eV": 0.73}, "ground_state": {"method": "r²SCAN+U+rVV10", "program": "dft", "energy_above_hull_meV_per_atom": 55, "magnetic_order": "ferromagnetic", "kind_of_order_is_decided_in_this_method": false}, "notes_on_the_results": {"notes": ["The remaining notes are on the crystal's structure and ground state.", "The magnetic order is undecided, since the lowest states are too close to rank with confidence.", "The gap depends on the order: in r²SCAN+U+rVV10 and on the same k-points, another state, with opposed spins and no net moment, has a gap that is 0.25 eV wider."]}, "run_times": {"this_property": ["r²SCAN+U+rVV10 single point with band energies, 5 runs (16 atoms, 96 k-points, spin-polarised): from 44 s (bands at 154 k-points) to 1.9 min (bands at 320 k-points) on 16 vCPUs (Intel Xeon), summing to 6.0 min.", "BoltzTraP2, band interpolation and Boltzmann transport (16 atoms, 17 bands, 307 irreducible k-points): 6 s on 4 vCPUs (AMD EPYC).", "Together these used 96 vCPU-minutes."]}}